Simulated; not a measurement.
{"formula": "Sr2CrHfO6", "space_group": "I4/m", "property": "band gap", "method": {"name": "HSE06, without phonons or spin–orbit coupling, but for the values that name the coupling", "program": "dft", "known_error": "In our tests on 44 magnetic insulators of 3d metals, HSE06 missed the measured gap, mostly an edge of absorption, by 0.7 eV on average, and was usually too wide."}, "notes": ["Whether the gap is direct is judged in the zone of the magnetic cell, which is twice as large as the crystal's primitive cell and folds its bands.", "HSE06 can hold up moments and open a false gap in a compound that is really a metal, as many with one d electron or a mixed valence are.", "That is with the moments along c, and is only an estimate, since a magnet's band edges may be other states in the two methods.", "The remaining notes are on the crystal's structure and ground state.", "r²SCAN+U can choose the wrong magnetic order, or give one to a crystal that really has none.", "With a U, an order of the d orbitals can distort a crystal far more than it really does."], "caution": "The crystal's structure or ground state is in some doubt; see the notes after the results.", "values": {"band_gap_eV": 1.95, "gap_type": "direct", "least_direct_gap_eV": 1.95, "band_gap_with_spin_orbit_eV": 1.93, "sizes_of_the_largest_moments_within_atomic_spheres_μB": {"Cr": 1.67}}, "structure": {"cell": {"a": 5.54, "c": 8.068}, "sites": [["Sr", "4d", 0, 0.5, 0.25], ["Cr", "2a", 0, 0, 0], ["Hf", "2b", 0, 0, 0.5], ["O", "4e", 0, 0, 0.245], ["O", "8h", 0.2045, 0.2735, 0]], "relaxed_in": "r²SCAN+U (U = 1 eV on Cr)", "starting_structure": "a calculated one from the Materials Project"}, "ground_state": {"method": "r²SCAN+U", "program": "dft", "energy_above_hull_meV_per_atom": 27, "band_gap_eV": 0.44, "band_gap_with_spin_orbit_eV": 0.42, "magnetic_order": "antiferromagnetic"}, "notes_on_the_results": {"notes": ["The gap with spin–orbit coupling is HSE06's, less the 0.02 eV that the coupling takes from the gap in r²SCAN+U on this structure.", "The remaining notes are on the crystal's structure and ground state.", "The crystal's relaxation began in space group Fm-3m with 10 atoms in the primitive cell, and didn't keep that symmetry.", "Against the structure on which the magnetic orders were first compared, the lowest one's relaxation strains the crystal by up to 1.5% and shifts atoms by up to 0.20 Å."]}, "run_times": {"this_property": ["HSE06 single point with band energies (20 atoms, 32 k-points, bands at 2 k-points, spin-polarised): 61 s on 16 vCPUs (Intel Xeon)."]}}